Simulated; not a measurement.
{"formula": "KNaTe", "space_group": "Pnma", "property": "point defect", "of": {"defect": "interstitial K"}, "method": {"name": "HSE06 supercell at one k-point, with the atoms held where r²SCAN+rVV10 left them after a search in PBEsol, and corrected for its size", "program": "VASP 6.6.1, with our DFT code for the band gap and the permittivities, and pydefect 0.10.1 for the correction", "known_error": "This sort of defect wasn't checked systematically, but donors' levels deeper than 0.1 eV were 0.3 eV from measured ones on average, and anion vacancies' 0.5 eV."}, "notes": ["Only a few of its possible places were calculated, so a lower one may have been missed. Only the nearest neighbours are listed, so longer bonds may be left out.", "The remaining notes are on the crystal's structure and ground state.", "The gap in r²SCAN+rVV10 is typically 20 to 30% too narrow, by our tests.", "With spin–orbit coupling a gap in r²SCAN+rVV10 is usually too narrow, so it needn't be nearer the real one than the gap without."], "caution": "Some of these results are doubtful; see the notes after them.", "structure": {"cell": {"a": 8.491, "b": 5.106, "c": 9.186}, "sites": [["K", "4c", 0.0113, 0.25, 0.1892], ["Na", "4c", 0.1473, 0.25, 0.5747], ["Te", "4c", 0.2767, 0.25, 0.8952]], "relaxed_in": "r²SCAN+rVV10", "starting_structure": "a measured one from the Crystallography Open Database"}, "values": {"host_band_gap_eV": 2.89, "stable_charges": [1, 0], "transition_levels": [{"charges": "+1/0", "above_valence_band_eV": 2.84, "below_conduction_band_eV": 0.06, "kind": "shallow donor"}]}, "ground_state": {"method": "r²SCAN+rVV10", "program": "our DFT code", "energy_above_hull_meV_per_atom": 0, "magnetic_order": "none"}, "notes_on_the_results": {"notes": ["Charges from +1 to −1 were calculated, in a supercell of 48 atoms whose images lie 12.5 Å apart. There, at one k-point, VASP relaxed five defect structures with PBEsol, and then, with r²SCAN+rVV10, the best at each charge that the defect held. A relaxation stops, often at its first step in the second functional, once it is predicted to gain under 4 meV more in the first or 8 meV in the second, and that gain is counted. One that runs out of steps may have up to 50 meV left. The size correction (after Kumagai and Oba) uses a static permittivity of 7.4 to 8.1 by axis.", "VASP then ran HSE06 on two of the defect's structures and on the perfect cell, with the atoms held. Those are the states that were stable in r²SCAN or might become so, and the hybrid hasn't tested any other charge. The valence-band top is the perfect cell's highest level, moved by r²SCAN's step from its k-point to the true top, and the gap of 2.9 eV is HSE06's by our DFT code. These values leave out spin–orbit coupling, which narrows the ground state's gap by 0.20 eV.", "As the Fermi level rises through the gap, the defect's charge goes from +1 to 0. (+1/0) is shallow: no deeper state of its electron was found, and a hydrogen-like model with a calculated band mass of 0.24 free-electron masses binds it by roughly 0.055 eV. No negative state was found to be stable in the gap.", "Counting from the valence-band top, the study from r²SCAN+rVV10's energies, in the same gap, has (+1/0) shallow, about 0.055 eV from its own band's edge by a hydrogen-like model.", "At a charge of +1, it has 1 Na at 2.85 Å, 3 K at 3.03 to 3.23 Å and 4 Te at 3.20 to 3.39 Å.", "In HSE06 some of the charge is in a band at a charge of 0, so that state is left out.", "These further numbers aren't settled. A state at a charge of 0 isn't counted, since some of the charge is in a band. If it is counted, then by HSE06's own states, at +1 and 0, (+1/0) lies 0.26 eV inside the conduction band. The energy of so spread an electron depends on the cell. At its one k-point, the perfect crystal's lowest empty level lies 0.61 eV above the conduction-band bottom, and the electron gains up to 0.08 eV by exchange with itself.", "A shallow level's depth isn't the hybrid's own, since the model takes its mass and permittivity from the study in r²SCAN. HSE06 often makes so wide a gap too narrow, by a few tenths of an eV or, in the widest, by over 2 eV, so levels may lie further from one edge or both than is given, and one just inside the true gap may be missed.", "The remaining notes are on the crystal's structure and ground state.", "An estimate puts this formula's other structure higher. It rests on a stored DFT result in our DFT code's r²SCAN, shifted by a fit to the scale of our DFT code's r²SCAN+rVV10. Only the shift depends on a structure that a learned potential relaxed."]}, "run_times": {"this_property": ["Our DFT code, r²SCAN single point, 2 runs (12 atoms): 6 s (24 k-points) and 15 s (90 k-points) on 4 vCPUs (Intel Xeon).", "Our DFT code, r²SCAN single point with band energies (12 atoms, 24 k-points, bands at 54 k-points): 7 s on 16 vCPUs (Intel Xeon).", "Our DFT code, r²SCAN single point with band energies, 2 runs (12 atoms, bands at 4 k-points): 9 s (24 k-points) and 12 s (54 k-points) on 4 vCPUs (Intel Xeon).", "Our DFT code, HSE06 single point (12 atoms, 45 k-points): 58 s on 16 vCPUs (Intel Xeon).", "Our DFT code, r²SCAN DFPT Γ-point phonons, permittivity and Born charges with their ground state (12 atoms, 54 k-points, 360-point k-mesh for the field's response in a reduced basis): 7.0 min on 16 vCPUs (Intel Xeon).", "pydefect, finite-size charge corrections, 6 runs: 2 to 3 s each on 4 vCPUs (AMD EPYC), summing to 13 s.", "Its runs, timed or not, include those on the perfect crystal, and the semilocal search for the defect's structures."]}}